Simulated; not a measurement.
{"material": "amorphous SiO₂/largely crystalline HfO₂ with an oxide layer of 50% P and 50% W", "family": "dipole layers between amorphous silica and largely crystalline hafnia", "design": {"dopant": "W", "codopant": "P", "share": 50}, "added_cations_1e14_per_cm2": {"P": 3.63, "W": 3.63}, "method": "Learned potentials made this structure. NEP89 quenched the two films, and PET-MAD relaxed them, and then, with every mass set to 25 u, melted the middle of the stack at 5000 K, held it at 3200 K for 4.5 ps, cooled it to 1400 K in 9 ps and then to 100 K, and relaxed it. r²SCAN at 500 eV (PAW, Γ point, dipole correction) then relaxed it for up to 12 steps, towards 0.12 eV/Å. Atoms tagged 0 stayed where the potentials put them, and those tagged 2 moved as one body. The undoped stacks' and crystalline oxides' values were calculated beforehand in the DFT code, with the same PAW files. A threshold shift is the vacuum step of a blank, which is the same stack with a layer of HfO₂, less this stack's. In trials with P alone, no chain of bonds joined the silica to the hafnia in 3 of 16 cells. The shift of such a cell is that of two separate faces with the oxide between them, and not of a bonded gate stack.", "check_against_measurements": "This method missed its check: for six elements, differences between mean shifts were 0.32 V off, where 0.25 was allowed and predicting no change gives 0.44. That supports a large change's direction, and not its size. The other quantities are unchecked. No measured shift was compared for P. No measured shift was compared for W.", "limits": "There is no silicon channel, gate metal or fixed charge, and the layer was put at the interface by hand. The potentials have no explicit long-range electrostatics. PET-MAD's energies favour large dipoles more than r²SCAN's do, so it probably exaggerates differences between layers. The slab's free faces can set its gap. The melt's height is fixed by an assumed volume for each oxide, which the added thickness mostly repeats.", "note": "This is one small glass. Its step scatters from glass to glass by 0.6 to 1.2 V, depending on the layer, so only the mean of many is a prediction. A state's shares are as the DFT code divides it among the atoms, and another division would give other shares.", "zero_of_the_shifts": "The blank only adds HfO₂ to HfO₂, which should shift nothing, yet its vacuum step lies 0.26 ± 0.05 V from that of the stack with no layer, for an unknown cause. So the zero of these shifts is unsure by about that much, and those from the blank were mostly more negative than the measured ones.", "threshold_shift_of_all_cells_V": {"mean": -0.335, "standard_error": 0.097, "cells": 124, "mean_from_the_stack_with_no_layer": -0.058}, "r2SCAN": {"vacuum_step_hafnia_less_silica_eV": 1.339, "slab_gap_eV": 1.84, "highest_filled_state_shares": {"O": 0.94, "Si": 0.0, "Hf": 0.06, "W": 0.0, "P": 0.0}, "lowest_empty_state_shares": {"O": 0.55, "Si": 0.44, "Hf": 0.0, "W": 0.0, "P": 0.01}, "threshold_shift_V": -2.429, "largest_force_left_eV_per_angstrom": 0.105, "dopants": {"P": {"effective_coordination_number": 3.86, "oxygen_bond_angstrom": 1.537, "share_of_its_oxygens_on_Si": 0.2, "share_of_its_oxygens_on_Hf": 0.53}, "W": {"effective_coordination_number": 4.57, "oxygen_bond_angstrom": 1.834, "share_of_its_oxygens_on_Si": 0.15, "share_of_its_oxygens_on_Hf": 0.7}}, "Si_O_Si_bridges": 44, "oxygens_on_one_Si": 7, "O_O_bonds": 0}, "structure_from_the_learned_potentials": {"cell_angstrom": [10.5, 10.5, 31.0], "elements": "O O O Si O O Si Si O O O O O O Si O O Si Si O O O Si O O Si Si Si Si O O O Si Si O O O O O O O O O Si O Si O O O O O O Si Si Si O Si O Si O Si O O Si O Si Si O O O O O O O Hf Hf O O O Hf O O O Hf O Hf Hf O O O O Hf O Hf O O Hf O Hf O Hf O O Hf O Hf O O O O O O Hf O O O O Hf Hf Hf O O O O O Hf O Hf O O O Hf Hf Hf O O Hf O Hf O O O O O O O W O O P O O O O W P O O P O O O O W P O O O O O O W O O", "tags": "010101000100110001111001111100000010100001110011001100111000000011110011212111122111122221111111211112222122122221112211222111121211211221221121111111111111111111111111111111", "positions_angstrom": [[1.491, 1.993, 8.925], [2.455, 4.221, 10.359], [9.067, 2.102, 5.419], [6.766, 9.001, 10.846], [9.126, 8.83, 7.576], [4.379, 3.237, 14.482], [10.117, 4.784, 8.3], [3.852, 3.66, 6.588], [1.049, 8.034, 7.643], [4.51, 9.076, 14.818], [8.272, 7.332, 5.576], [5.706, 0.946, 8.146], [7.524, 2.095, 9.882], [0.244, 10.174, 9.008], [5.2, 6.271, 7.202], [8.322, 10.027, 5.381], [3.523, 3.583, 8.148], [0.769, 0.842, 9.953], [4.048, 2.154, 13.383], [2.962, 2.853, 12.315], [8.084, 8.169, 11.357], [2.605, 4.09, 5.675], [10.39, 8.672, 8.579], [1.87, 0.15, 10.907], [9.693, 6.192, 11.88], [8.569, 2.131, 11.138], [6.574, 0.645, 12.913], [9.983, 4.688, 11.458], [1.323, 4.971, 6.05], [8.034, 4.657, 5.772], [4.728, 7.453, 6.196], [4.507, 6.543, 8.65], [7.152, 0.854, 8.897], [3.943, 8.838, 6.492], [2.786, 8.137, 10.365], [4.949, 4.838, 6.498], [10.32, 4.626, 9.852], [9.481, 3.463, 7.596], [6.614, 1.457, 5.7], [8.233, 0.871, 7.678], [0.058, 4.29, 5.31], [7.351, 9.998, 9.71], [3.279, 0.862, 13.944], [4.074, 7.982, 9.361], [1.112, 4.947, 7.678], [1.286, 8.006, 6.031], [2.778, 9.073, 12.8], [5.381, 1.716, 12.576], [4.82, 10.1, 6.065], [6.773, 6.34, 7.463], [8.774, 3.656, 11.672], [10.005, 7.6, 9.693], [9.26, 3.594, 5.979], [5.319, 1.043, 6.555], [2.255, 3.385, 9.048], [10.058, 1.601, 10.688], [3.162, 9.77, 14.194], [9.29, 6.03, 7.661], [9.034, 8.709, 5.952], [0.013, 8.662, 5.302], [8.076, 6.075, 6.579], [2.578, 8.879, 5.642], [1.52, 6.485, 5.553], [8.101, 0.973, 6.055], [5.467, 8.307, 10.146], [1.954, 9.071, 11.444], [9.646, 7.701, 11.28], [0.406, 8.634, 11.722], [3.565, 8.89, 8.071], [4.25, 2.17, 6.159], [6.181, 9.804, 12.098], [7.982, 1.24, 12.321], [6.933, 5.389, 24.991], [0.758, 3.998, 17.699], [4.221, 5.626, 25.091], [4.556, 9.311, 21.407], [6.15, 0.042, 21.66], [0.561, 2.133, 20.047], [7.874, 5.512, 19.869], [4.338, 1.724, 25.131], [8.245, 0.275, 25.133], [9.101, 3.7, 21.557], [5.448, 5.62, 19.566], [9.42, 8.985, 21.396], [7.983, 7.588, 20.959], [7.003, 7.317, 24.305], [1.439, 3.582, 23.522], [5.3, 7.339, 25.524], [0.019, 3.507, 25.11], [6.776, 0.337, 14.444], [4.357, 9.868, 17.497], [6.992, 6.457, 16.408], [4.973, 7.276, 16.684], [1.864, 0.414, 20.13], [8.384, 1.258, 22.789], [2.886, 5.575, 19.657], [9.596, 9.097, 24.926], [5.074, 7.261, 21.238], [4.201, 5.257, 21.283], [10.287, 8.347, 16.808], [9.31, 1.794, 21.077], [8.062, 8.075, 25.698], [8.348, 6.2, 23.16], [9.211, 5.126, 24.685], [5.728, 1.973, 23.698], [6.721, 0.341, 19.47], [2.752, 2.133, 24.049], [4.932, 5.414, 23.276], [8.58, 10.36, 20.21], [2.367, 5.039, 24.528], [3.016, 0.016, 25.29], [8.52, 9.03, 23.216], [6.423, 3.895, 23.543], [5.561, 2.101, 18.413], [2.625, 6.558, 22.092], [0.37, 10.339, 21.444], [10.294, 6.786, 25.171], [4.211, 8.953, 24.76], [9.289, 5.639, 21.355], [7.917, 0.936, 15.941], [4.668, 3.674, 25.605], [5.529, 0.034, 25.251], [8.056, 3.314, 24.589], [0.368, 5.384, 20.094], [0.142, 7.369, 21.733], [1.754, 7.107, 20.359], [2.38, 3.91, 21.653], [9.423, 1.818, 24.468], [6.536, 4.682, 17.437], [0.244, 0.369, 25.078], [5.924, 8.9, 19.686], [6.712, 3.88, 19.502], [6.865, 0.134, 23.625], [1.641, 3.892, 19.714], [7.454, 0.199, 17.64], [2.914, 7.367, 24.986], [1.725, 0.237, 23.557], [6.54, 2.482, 15.955], [1.331, 6.844, 23.779], [5.836, 8.788, 23.357], [0.336, 1.913, 22.957], [0.119, 5.168, 23.122], [0.873, 8.813, 23.894], [3.328, 9.271, 23.024], [2.724, 0.806, 21.793], [9.376, 2.482, 15.962], [6.551, 7.11, 19.868], [4.462, 0.61, 19.899], [0.25, 8.102, 19.202], [4.331, 2.046, 19.34], [6.291, 4.284, 21.617], [10.232, 7.943, 14.269], [1.051, 10.207, 18.171], [0.815, 4.087, 12.205], [3.768, 8.603, 16.535], [2.364, 4.247, 11.985], [2.253, 9.381, 15.474], [7.146, 7.356, 18.199], [9.509, 8.585, 15.365], [9.352, 10.112, 15.346], [2.844, 2.126, 18.933], [5.97, 5.364, 15.048], [7.424, 2.1, 20.234], [9.587, 3.864, 17.095], [0.807, 8.742, 17.902], [2.169, 7.986, 17.611], [8.932, 5.381, 16.417], [4.014, 3.967, 17.019], [8.111, 7.954, 15.645], [8.629, 3.399, 18.485], [4.591, 3.276, 20.228], [5.393, 3.881, 15.991], [2.985, 5.449, 12.498], [2.741, 8.94, 20.284]]}, "structure_after_r2SCAN": {"cell_angstrom": [10.5, 10.5, 31.0], "elements": "O O O Si O O Si Si O O O O O O Si O O Si Si O O O Si O O Si Si Si Si O O O Si Si O O O O O O O O O Si O Si O O O O O O Si Si Si O Si O Si O Si O O Si O Si Si O O O O O O O Hf Hf O O O Hf O O O Hf O Hf Hf O O O O Hf O Hf O O Hf O Hf O Hf O O Hf O Hf O O O O O O Hf O O O O Hf Hf Hf O O O O O Hf O Hf O O O Hf Hf Hf O O Hf O Hf O O O O O O O W O O P O O O O W P O O P O O O O W P O O O O O O W O O", "tags": "010101000100110001111001111100000010100001110011001100111000000011110011212111122111122221111111211112222122122221112211222111121211211221221121111111111111111111111111111111", "positions_angstrom": [[1.491, 1.993, 8.925], [2.437, 4.227, 10.369], [9.067, 2.102, 5.419], [6.755, 9.04, 10.906], [9.126, 8.83, 7.576], [4.381, 3.348, 14.491], [10.117, 4.784, 8.3], [3.852, 3.66, 6.588], [1.049, 8.034, 7.643], [4.38, 9.224, 15.001], [8.272, 7.332, 5.576], [5.706, 0.946, 8.146], [7.52, 2.112, 9.858], [0.241, 10.183, 8.981], [5.2, 6.271, 7.202], [8.322, 10.027, 5.381], [3.523, 3.583, 8.148], [0.744, 0.842, 9.955], [4.031, 2.234, 13.446], [2.945, 2.933, 12.352], [8.085, 8.207, 11.371], [2.605, 4.09, 5.675], [10.39, 8.672, 8.579], [1.844, 0.159, 10.907], [9.67, 6.206, 11.878], [8.535, 2.135, 11.145], [6.511, 0.719, 12.976], [9.951, 4.701, 11.46], [1.323, 4.971, 6.05], [8.034, 4.657, 5.772], [4.728, 7.453, 6.196], [4.507, 6.543, 8.65], [7.152, 0.854, 8.897], [3.943, 8.838, 6.492], [2.801, 8.174, 10.392], [4.949, 4.838, 6.498], [10.289, 4.65, 9.852], [9.481, 3.463, 7.596], [6.614, 1.457, 5.7], [8.233, 0.871, 7.678], [0.058, 4.29, 5.31], [7.329, 10.017, 9.735], [3.213, 0.962, 13.979], [4.08, 7.993, 9.385], [1.112, 4.947, 7.678], [1.286, 8.006, 6.031], [2.781, 9.153, 12.852], [5.302, 1.745, 12.551], [4.82, 10.1, 6.065], [6.773, 6.34, 7.463], [8.741, 3.669, 11.653], [9.999, 7.633, 9.715], [9.26, 3.594, 5.979], [5.319, 1.043, 6.555], [2.29, 3.354, 9.088], [10.019, 1.59, 10.674], [3.077, 9.877, 14.279], [9.29, 6.03, 7.661], [9.034, 8.709, 5.952], [0.013, 8.662, 5.302], [8.076, 6.075, 6.579], [2.578, 8.879, 5.642], [1.52, 6.485, 5.553], [8.101, 0.973, 6.055], [5.469, 8.335, 10.167], [1.968, 9.098, 11.499], [9.642, 7.728, 11.315], [0.426, 8.622, 11.759], [3.565, 8.89, 8.071], [4.25, 2.17, 6.159], [6.189, 9.833, 12.167], [7.924, 1.262, 12.32], [6.561, 5.639, 25.308], [0.384, 4.247, 18.034], [3.849, 5.876, 25.408], [4.239, 9.474, 21.73], [5.805, 0.237, 21.945], [0.181, 2.389, 20.353], [7.484, 5.709, 20.192], [3.965, 1.974, 25.447], [7.873, 0.525, 25.45], [8.688, 3.934, 21.886], [5.079, 5.86, 19.824], [9.016, 9.237, 21.727], [7.639, 7.82, 21.22], [6.63, 7.567, 24.622], [1.067, 3.832, 23.839], [4.927, 7.589, 25.841], [-0.353, 3.757, 25.427], [6.639, 0.559, 14.53], [4.051, 10.157, 17.638], [6.678, 6.66, 16.654], [4.672, 7.512, 16.946], [1.496, 0.644, 20.441], [8.012, 1.493, 23.102], [2.522, 5.826, 19.971], [9.223, 9.347, 25.243], [4.774, 7.466, 21.557], [3.842, 5.485, 21.598], [10.075, 8.496, 16.951], [8.94, 2.033, 21.397], [7.689, 8.325, 26.014], [7.976, 6.449, 23.477], [8.839, 5.376, 25.002], [5.356, 2.223, 24.014], [6.365, 0.56, 19.749], [2.379, 2.383, 24.366], [4.559, 5.663, 23.593], [8.208, 10.603, 20.501], [1.995, 5.289, 24.845], [2.644, 0.266, 25.607], [8.148, 9.28, 23.533], [6.051, 4.145, 23.86], [5.18, 2.334, 18.687], [2.273, 6.82, 22.422], [-0.019, 10.573, 21.724], [9.922, 7.036, 25.488], [3.838, 9.203, 25.077], [8.91, 5.873, 21.677], [7.623, 1.111, 16.211], [4.296, 3.924, 25.922], [5.157, 0.284, 25.568], [7.684, 3.563, 24.906], [0.01, 5.592, 20.462], [-0.24, 7.637, 22.012], [1.388, 7.341, 20.693], [2.041, 4.172, 21.979], [9.05, 2.068, 24.784], [6.111, 4.886, 17.665], [-0.129, 0.619, 25.395], [5.567, 9.105, 19.943], [6.317, 4.085, 19.816], [6.493, 0.383, 23.942], [1.277, 4.124, 20.052], [7.113, 0.399, 17.906], [2.542, 7.617, 25.303], [1.352, 0.487, 23.874], [6.284, 2.644, 16.221], [0.959, 7.094, 24.096], [5.464, 9.038, 23.674], [-0.047, 2.169, 23.268], [-0.255, 5.416, 23.426], [0.501, 9.063, 24.21], [2.983, 9.582, 23.325], [2.282, 1.124, 22.084], [9.089, 2.611, 16.298], [6.208, 7.321, 20.122], [4.089, 0.843, 20.199], [-0.014, 8.221, 19.35], [3.955, 2.266, 19.616], [5.871, 4.503, 21.918], [9.89, 8.196, 14.392], [0.692, 10.403, 18.396], [0.776, 4.087, 12.193], [3.501, 8.844, 16.716], [2.327, 4.295, 12.012], [2.067, 9.528, 15.49], [6.841, 7.535, 18.459], [9.227, 8.769, 15.572], [9.061, 10.291, 15.614], [2.472, 2.348, 19.208], [5.686, 5.583, 15.26], [7.049, 2.324, 20.522], [9.235, 4.04, 17.394], [0.528, 8.936, 18.1], [1.923, 8.268, 17.754], [8.553, 5.519, 16.658], [3.629, 4.042, 16.982], [7.848, 8.113, 15.881], [8.228, 3.642, 18.761], [4.201, 3.513, 20.488], [5.144, 4.062, 16.174], [2.872, 5.55, 12.476], [2.387, 9.171, 20.615]]}, "run_times": ["melt and quench of 2 cells with the learned potential PET-MAD, 64 runs (174 atoms): 2,220 to 6,675 s each on 4 vCPUs (AMD EPYC, Intel Xeon).", "r²SCAN relaxation, 128 runs (174 atoms): 137 to 687 s each on 16 vCPUs (AMD EPYC, Intel Xeon).", "HSE06 single point, 4 runs (174 atoms): 412 to 804 s each on 16 vCPUs (AMD EPYC, Intel Xeon)."]}